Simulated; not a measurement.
{"formula": "C14H17NO5", "space_group": "P2_1", "property": "spin–orbit splittings at the band edges", "method": {"name": "r²SCAN with spin–orbit coupling", "program": "dft", "known_error": "In our tests on 11 semiconductors with no atom heavier than tellurium, r²SCAN's split-off energies were typically 5% under the measured ones (in Carrier and Wei, arXiv:cond-mat/0403409), while its gaps are usually too narrow, and its spin splittings have had only one test against measurement (Sakano et al., arXiv:1205.3005)."}, "notes": ["The bands, and so the gap, were made self-consistent with spin–orbit coupling, with no atom moved.", "Coordinates of k are in the reciprocal axes of the conventional cell.", "The remaining notes are on the crystal's structure and ground state.", "In a crystal of molecules, the gap in r²SCAN+rVV10 was typically 35 to 45% narrower than by G₀W₀ in our tests."], "structure": {"cell": {"a": 10.063, "b": 5.865, "c": 11.207, "beta": 97.32}, "sites": [["C", "2a", 0.0247, 0, 0.138], ["C", "2a", 0.1163, 0.8673, 0.3943], ["C", "2a", 0.1214, 0.8543, 0.5188], ["C", "2a", 0.1578, 0.0833, 0.2049], ["C", "2a", 0.1632, 0.0604, 0.34], ["C", "2a", 0.1737, 0.0342, 0.5908], ["C", "2a", 0.2151, 0.2401, 0.4137], ["C", "2a", 0.2212, 0.2272, 0.5379], ["C", "2a", 0.2591, 0.7072, 0.1393], ["C", "2a", 0.2758, 0.9647, 0.1515], ["C", "2a", 0.2938, 0.0772, 0.0294], ["C", "2a", 0.3924, 0.9676, 0.9573], ["C", "2a", 0.4047, 0.0131, 0.2363], ["C", "2a", 0.4604, 0.8036, 0.668], ["H", "2a", -0.0033, 0.8281, 0.1608], ["H", "2a", 0.0234, 0.0165, 0.0409], ["H", "2a", 0.0725, 0.7261, 0.3405], ["H", "2a", 0.0833, 0.7032, 0.5585], ["H", "2a", 0.1657, 0.2637, 0.1833], ["H", "2a", 0.1771, 0.0245, 0.6878], ["H", "2a", 0.1739, 0.662, 0.0736], ["H", "2a", 0.2442, 0.6346, 0.2261], ["H", "2a", 0.2512, 0.3921, 0.3732], ["H", "2a", 0.2624, 0.3677, 0.5935], ["H", "2a", 0.3479, 0.6266, 0.1124], ["H", "2a", 0.3516, 0.8058, 0.9204], ["H", "2a", 0.3678, 0.7339, 0.6932], ["H", "2a", 0.4094, 0.0788, 0.883], ["H", "2a", 0.4602, 0.9886, 0.6701], ["H", "2a", 0.4869, 0.929, 0.0133], ["H", "2a", 0.4765, 0.741, 0.5792], ["O", "2a", 0.0805, 0.8532, 0.8583], ["O", "2a", 0.1725, 0.5684, 0.7777], ["O", "2a", 0.232, 0.247, -0.0051], ["O", "2a", 0.4281, 0.2364, 0.2444], ["O", "2a", 0.4751, 0.8693, 0.2893], ["N", "2a", 0.0852, 0.651, 0.83]], "relaxed_in": "r²SCAN+rVV10", "starting_structure": "a measured one from the Crystallography Open Database"}, "values": {"r²SCAN_gap_without_the_coupling_eV": 2.75, "r²SCAN_gap_with_the_coupling_eV": 2.75, "valence_top_at": "near k = (0, 0.33, 0.5)", "conduction_bottom_at": "Γ", "valence_spin_splitting_meV": 0, "conduction_spin_splitting_meV": 0, "conduction_spin_splitting_coefficient_α_eV_Å": "under 0.05"}, "ground_state": {"method": "r²SCAN+rVV10", "program": "dft", "energy_above_hull_meV_per_atom": 269, "magnetic_order": "none"}, "notes_on_the_results": {"notes": ["Without the coupling, neither edge is a threefold level that lies clear of the other bands, so no split-off energy is given.", "Spins at the valence edge: the band's two branches lie within 1 meV of each other. The edge lies 0.179 Å⁻¹ from the zone-boundary point k = (0, 0.5, 0.5), where time reversal makes them meet, and 33 meV higher than the band there. That is more than the splitting, so the edge has been moved by something else, and no linear coefficient describes it.", "Spins at the conduction edge: the band's two branches lie within 1 meV of each other. Near Γ they have no splitting that is linear in k, or one with a coefficient under 0.05 eV Å.", "The remaining notes are on the crystal's structure and ground state.", "Its volume ends 5% smaller than in the measured structure from which it began. The calculation leaves out thermal and zero-point expansion."]}, "run_times": {"this_property": ["r²SCAN single point, 2 runs (74 atoms): 8 s (18 k-points) and 59 s (72 k-points) on 16 vCPUs.", "r²SCAN single point with band energies, 2 runs (74 atoms, 18 k-points): 45 s (bands at 36 k-points) and 69 s (bands at 45 k-points) on 16 vCPUs (Intel Xeon).", "r²SCAN+SOC single point with band energies (74 atoms, 18 k-points, with a search for the band edges over many further k-points): 2.8 min on 16 vCPUs (Intel Xeon).", "Together these used 93 vCPU-minutes."]}}